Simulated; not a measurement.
{"formula": "TlScTe2", "space_group": "R-3m", "property": "effective masses", "method": {"name": "r²SCAN+rVV10 without spin–orbit coupling or phonons, as the bare bands' conductivity masses, averaged over each edge's carriers at 300 K", "program": "The DFT code and BoltzTraP2 26.3.1"}, "notes": ["A carrier's mass is the harmonic mean over directions.", "The distance to the next band is the least at one k-point, among the states within 0.1 eV of the edge.", "Spin–orbit coupling on its heavy atoms can change the masses markedly.", "Coordinates of k are in the reciprocal axes of the conventional cell.", "The remaining notes are on the crystal's structure and ground state.", "With spin–orbit coupling a gap in r²SCAN+rVV10 is usually too narrow, so it needn't be nearer the real one than the gap without."], "caution": "Some of these results are doubtful; see the notes after them.", "structure": {"cell": {"a": 4.226, "c": 24.138}, "sites": [["Tl", "3a", 0, 0, 0], ["Sc", "3b", 0, 0, 0.5], ["Te", "6c", 0, 0, 0.2349]], "relaxed_in": "r²SCAN+rVV10", "starting_structure": "a calculated one from the Materials Project"}, "values": {"electron_mass_mₑ": 0.87, "electron_masses_by_direction_mₑ": {"in the ab plane": 0.59, "along c": 11}, "electron_density_of_states_mass_mₑ": 3.4, "effective_density_of_conduction_states_at_300_K_per_cm3": 1.6e+20, "conduction_bottom_at": "zone-boundary point k = (0.5, 0, 0.5)", "distance_to_the_next_conduction_band_eV": 0.43, "hole_mass_mₑ": 0.19, "hole_masses_by_direction_mₑ": {"in the ab plane": 0.28, "along c": 0.12}, "hole_density_of_states_mass_mₑ": 0.2, "effective_density_of_valence_states_at_300_K_per_cm3": 2.3e+18, "valence_top_at": "zone-boundary point k = (0, 0, 1.5)", "distance_to_the_next_valence_band_eV": 0.93}, "ground_state": {"method": "r²SCAN+rVV10", "program": "dft", "energy_above_hull_meV_per_atom": 0, "magnetic_order": "none"}, "notes_on_the_results": {"notes": ["The gap of these bands, 0.16 eV, is well under HSE06's with spin–orbit coupling, 0.35, so a light band's mass is probably too light.", "The remaining notes are on the crystal's structure and ground state.", "In r²SCAN+rVV10, a gap as narrow as this crystal's is often half the real one, or less."], "on_the_method": {"known_error": "These bands' gap is far from HSE06's, which our tests don't cover, and a light band's mass can then be off by a factor of two or more."}}, "run_times": {"this_property": ["r²SCAN+rVV10 single point with band energies, 4 runs (4 atoms, 242 k-points): from 6 s (bands at 50 k-points) to 16 s (bands at 266 k-points) on 4 vCPUs (AMD EPYC), summing to 44 s.", "r²SCAN+rVV10 single point with band energies, 2 runs (4 atoms, 242 k-points, bands at 320 k-points): 6 to 7 s each on 16 vCPUs (AMD EPYC).", "BoltzTraP2, band interpolation and Boltzmann transport (4 atoms, 3 bands, 661 irreducible k-points): 25 s on 4 vCPUs (AMD EPYC).", "Together these used 8.1 vCPU-minutes."]}}